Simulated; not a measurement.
{"formula": "CrP2", "space_group": "C2/m", "property": "Seebeck coefficient against doping and temperature", "of": {"carriers": "electrons"}, "method": {"name": "Boltzmann equation at a constant relaxation time, on HSE06's bands with spin–orbit coupling, as our own script fitted them to its levels and r²SCAN's", "program": "The DFT code and BoltzTraP2 26.3.1", "known_error": "In our tests on five undoped semimetals at 300 K, it had the wrong sign in two, and missed the measured coefficients by 8 to 79 μV/K, while it gave another, Fe₂VAl, a false gap of about 1 eV. In later tests with the DFT code on ScAs and WSi₂, whose bands overlap by over 1 eV, it had the right signs, and missed their small coefficients by up to 7 μV/K. Our only test on a doped crystal whose bands overlap by over 0.1 eV in r²SCAN was Cu₃SbSe₄, which is really a semiconductor, and there it missed measured coefficients by up to 370 μV/K."}, "notes": ["Each mass is that of one parabolic band with as many electrons and the same conductivity or Seebeck coefficient. Those are of the electrons alone, and count the undoped crystal's own among them.", "The values without an axis are for grains of all orientations side by side. In so low a symmetry the axes are the conductivity's principal ones, which are found anew at each doping and temperature.", "While one sign of carrier conducts, the coefficient depends on how the relaxation time changes with energy, and not on its length. The second set of values has scattering in proportion to the density of states, which in doped crystals missed measurements by more, nearly always falling short, and sometimes had the wrong sign. Among undoped semimetals it had the measured sign in CoSi, NbP, NbAs, TaAs and ScAs, but on r²SCAN's bands not in Fe₂VAl.", "Doping only moves the Fermi level in the static crystal's bands, which is crude at 10²¹ per cm³. Phonon drag and polarons are left out, and whether the crystal can be so doped or so heated isn't calculated.", "The remaining notes are on the crystal's structure and ground state.", "The measured crystal that matches it was made under high pressure, and may be only metastable at normal pressure.", "A real form can lie above another if it is made at high pressure or temperature. DFT can also misrank two forms, as r²SCAN puts rutile above anatase, and hcp Co above bcc.", "r²SCAN puts the magnetic metals Cr, Fe and Co too low in energy beside many of their compounds, so one that has been made can seem unstable, most of all where that element is among its competing phases."], "caution": "Some of these results are doubtful; see the notes after them.", "structure": {"cell": {"a": 8.132, "b": 3.008, "c": 7.054, "beta": 119.44}, "sites": [["Cr", "4i", 0.1578, 0, 0.2047], ["P", "4i", 0.1447, 0, 0.5289], ["P", "4i", 0.3985, 0, 0.0963]], "relaxed_in": "r²SCAN", "starting_structure": "a measured one from the Crystallography Open Database"}, "values": {"net_doping_per_cm3": [1e+18, 1e+19, 1e+20, 1e+21], "seebeck_coefficient_microvolt_per_K": {"300 K": [16, 16, 16, 7], "600 K": [25, 25, 25, 8], "900 K": [28, 28, 27, 7]}, "seebeck_coefficient_with_scattering_by_density_of_states_microvolt_per_K": {"300 K": [0, 0, -2, -55], "600 K": [-28, -29, -33, -52], "900 K": [-44, -44, -46, -45]}, "seebeck_coefficient_by_axis_microvolt_per_K": {"best conducting": {"300 K": [22, 22, 23, 8], "600 K": [36, 36, 35, 10], "900 K": [41, 41, 40, 10]}, "second": {"300 K": [16, 16, 16, 4], "600 K": [25, 24, 24, 1], "900 K": [28, 28, 27, -3]}, "third": {"300 K": [-1, -1, -1, 7], "600 K": [-4, -4, -3, 9], "900 K": [-8, -8, -7, 10]}}, "conductivity_over_relaxation_time_1e18_per_ohm_m_s": {"300 K": [79, 78, 77, 63], "600 K": [79, 79, 77, 67], "900 K": [80, 79, 78, 70]}, "conductivity_over_relaxation_time_by_axis_1e18_per_ohm_m_s": {"best conducting": {"300 K": [140, 140, 130, 100], "600 K": [140, 140, 130, 110], "900 K": [140, 140, 130, 110]}, "second": {"300 K": [52, 51, 50, 47], "600 K": [52, 51, 51, 49], "900 K": [52, 52, 51, 51]}, "third": {"300 K": [49, 49, 49, 42], "600 K": [49, 49, 49, 44], "900 K": [50, 50, 50, 46]}}, "undoped_seebeck_coefficient_microvolt_per_K": {"300 K": 16, "600 K": 25, "900 K": 28}, "undoped_seebeck_coefficient_with_scattering_by_density_of_states_microvolt_per_K": {"300 K": 0, "600 K": -28, "900 K": -44}, "undoped_seebeck_coefficient_by_axis_microvolt_per_K": {"best conducting": {"300 K": 22, "600 K": 36, "900 K": 41}, "second": {"300 K": 16, "600 K": 25, "900 K": 28}, "third": {"300 K": -1, "600 K": -4, "900 K": -8}}, "undoped_conductivity_over_relaxation_time_1e18_per_ohm_m_s": {"300 K": 79, "600 K": 79, "900 K": 80}, "undoped_conductivity_over_relaxation_time_by_axis_1e18_per_ohm_m_s": {"best conducting": {"300 K": 140, "600 K": 140, "900 K": 140}, "second": {"300 K": 52, "600 K": 52, "900 K": 52}, "third": {"300 K": 49, "600 K": 49, "900 K": 50}}, "undoped_carriers_of_each_sign_per_cm3": {"300 K": 8.8e+20, "600 K": 9.1e+20, "900 K": 9.7e+20}, "fermi_level_above_the_conduction_band_bottom_eV": {"300 K": [0.82, 0.82, 0.82, 0.93], "600 K": [0.82, 0.82, 0.83, 0.95], "900 K": [0.83, 0.84, 0.85, 0.97]}, "conductivity_mass_in_electron_masses": {"300 K": [0.52, 0.52, 0.53, 0.58], "600 K": [0.53, 0.53, 0.54, 0.59], "900 K": [0.55, 0.55, 0.55, 0.62]}, "seebeck_mass_in_electron_masses": {"300 K": [0.38, 0.38, 0.38, 0.39], "600 K": [0.38, 0.38, 0.38, 0.39], "900 K": [0.38, 0.38, 0.38, 0.4]}, "overlap_of_these_bands_eV": 0.97}, "ground_state": {"method": "r²SCAN", "program": "dft", "energy_above_hull_meV_per_atom": 79, "magnetic_order": "none"}, "notes_on_the_results": {"notes": ["The bands are r²SCAN's, corrected by a fit to HSE06's own levels at 102 k-points. Near the edges the fit misses a point that is left out of it by about 12 meV, on average.", "The bands have an overlap of 0.97 eV, against an overlap of 0.75 eV in r²SCAN with spin–orbit coupling. A narrow gap or an overlap can change much with the method, and these results with it.", "Within 0.3 eV of their bottom, the conduction bands have minima at the zone-boundary point k = (1, 0, 0) (one valley). Here k is in the reciprocal axes of the conventional cell. Valleys with a barrier of under 15 meV between them count as one.", "BoltzTraP2 interpolated the bands from 659 k-points that symmetry leaves distinct, and misses further points in and around the overlap by about 4 meV.", "If the real crystal has a gap, even HSE06 may leave it too narrow or closed, since the structure was relaxed without one, which can move the bonds that set it.", "The undoped crystal's own electrons and holes change the coefficient by 10 μV/K or more up to 10²¹ per cm³ at 300 K, up to 10²¹ at 600 K and up to 10²¹ at 900 K, and the second set's often at heavier doping and lower temperature too. Those values, of which some even have their sign reversed, hang on the overlap, and on giving electrons and holes the same relaxation time.", "The undoped values hang on the overlap, and the coefficient above all on the assumption that electrons and holes have the same relaxation time. At 600 and 900 K the two sets disagree even in its sign, so the bands alone don't settle it.", "No doping that was calculated gives the coefficient the carriers' own sign, so they have no power factor.", "The remaining notes are on the crystal's structure and ground state.", "Another structure of this formula, one built by analogy with a form of CrSb₂, in space group Pnnm, lies 68 meV per atom below the crystal."]}, "run_times": {"this_property": ["r²SCAN+SOC single point with band energies, 8 runs (6 atoms, 800 k-points): from 14 s (bands at 108 k-points) to 20 s (bands at 132 k-points) on 16 vCPUs (AMD EPYC), summing to 2.2 min.", "Gaussian-process model of a hybrid's correction to the bands, 4 runs: 1 to 2 s each on 4 vCPUs (AMD EPYC), summing to 6 s.", "HSE06+SOC single point with band energies, 3 runs (6 atoms, 108 k-points, light settings): from 35 s to 42 s (both of those: bands at 20 k-points) on 16 vCPUs (AMD EPYC), summing to 2.0 min.", "BoltzTraP2, band interpolation and Boltzmann transport (6 atoms, 7 bands, 659 irreducible k-points): 11 s on 4 vCPUs (AMD EPYC).", "BoltzTraP2, band interpolation and search for valleys (6 atoms, 7 bands, 659 irreducible k-points): 9 s on 4 vCPUs (AMD EPYC).", "Together these used 68 vCPU-minutes."]}}